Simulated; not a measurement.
{"formula": "Rb5InI6", "space_group": "C2/m", "property": "spin–orbit splittings at the band edges", "method": {"name": "r²SCAN with spin–orbit coupling", "program": "dft", "known_error": "In our tests on 11 semiconductors with no atom heavier than tellurium, r²SCAN's split-off energies were typically 5% under the measured ones (in Carrier and Wei, arXiv:cond-mat/0403409), while its gaps are usually too narrow, and its spin splittings have had only one test against measurement (Sakano et al., arXiv:1205.3005)."}, "notes": ["The bands, and so the gap, were made self-consistent with spin–orbit coupling, with no atom moved.", "The crystal has an inversion, which with time reversal keeps every level twofold, so no band's spins are split.", "Coordinates of k are in the reciprocal axes of the conventional cell.", "The remaining notes are on the crystal's structure and ground state.", "The gap of a halide in r²SCAN+rVV10 is typically 25 to 35% too narrow, by our tests."], "values": {"r²SCAN_gap_without_the_coupling_eV": 3.75, "r²SCAN_gap_with_the_coupling_eV": 3.66, "valence_top_at": "zone-boundary point k = (0, 0, 0.5)", "conduction_bottom_at": "zone-boundary point k = (0, 0, 0.5)", "valence_spin_splitting_meV": 0, "valence_spin_splitting_coefficient_α_eV_Å": 0, "conduction_spin_splitting_meV": 0, "conduction_spin_splitting_coefficient_α_eV_Å": 0}, "structure": {"cell": {"a": 8.863, "b": 15.356, "c": 8.867, "beta": 109.48}, "sites": [["Rb", "2a", 0, 0, 0], ["Rb", "4g", 0, 0.3315, 0], ["Rb", "4h", 0, 0.1661, 0.5], ["In", "2d", 0, 0.5, 0.5], ["I", "4i", 0.2572, 0, 0.746], ["I", "8j", 0.2441, 0.3373, 0.7447]], "relaxed_in": "r²SCAN+rVV10", "starting_structure": "a calculated one from the Alexandria database"}, "ground_state": {"method": "r²SCAN+rVV10", "program": "dft", "energy_above_hull_meV_per_atom": 15, "magnetic_order": "none"}, "notes_on_the_results": {"notes": ["Without the coupling, neither edge is a threefold level that lies clear of the other bands, so no split-off energy is given."]}, "run_times": {"this_property": ["r²SCAN single point, 2 runs (12 atoms): 16 s (3×3×3 k-mesh) and 35 s (80 k-points) on 4 vCPUs (Intel Xeon).", "r²SCAN single point with band energies, 2 runs (12 atoms, 3×3×3 k-mesh): 14 s (bands at 29 k-points) and 20 s (bands at 49 k-points) on 16 vCPUs (Intel Xeon).", "r²SCAN+SOC single point with band energies (12 atoms, 3×3×3 k-mesh, with a search for the band edges over many further k-points): 25 s on 16 vCPUs (Intel Xeon).", "Together these used 19 vCPU-minutes."]}}